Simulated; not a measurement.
{"formula": "Ba2Ir2In3Sn", "space_group": "Cm", "property": "Mössbauer parameters", "of": {"nucleus": "119Sn"}, "method": {"name": "r²SCAN", "program": "dft", "known_error": "In our tests its isomer shifts missed 27 measured ones by 0.12 mm/s on average, and its splittings were typically a quarter off, and too large for tin(II)."}, "notes": ["The parameters are for atoms at rest. Velocities are for the γ ray of 23.87 keV. The splitting has the sign of eQVzz, for the excited level's tabulated quadrupole moment Q of −132 mb (Stone, IAEA, INDC(NDS)-0833, 2021).", "The isomer shift is against CaSnO₃ or SnO₂, from the density at the nucleus by a straight line that is fitted to the measured shifts of 27 sites. How well it ranks similar crystals hasn't been tested.", "Spin–orbit coupling is left out, which can move the gradients at and beside Ir, In and Sn. In our tests it moved some heavy elements' by next to nothing, and Bi's in Bi₂Se₃ by over half."], "values": {"sites": {"Sn": {"isomer_shift_mm_per_s": 1.84, "quadrupole_splitting_mm_per_s": -0.91, "Vzz_1e21_V_per_m2": 10.7, "asymmetry": 0.38, "Vzz_axis": "along a"}}}, "structure": {"cell": {"a": 11.833, "b": 4.481, "c": 7.99, "beta": 90.23}, "sites": [["Ba", "2a", 0, 0, 0], ["Ba", "2a", 0.1024, 0, 0.5026], ["Ir", "2a", 0.2679, 0, 0.9926], ["Ir", "2a", 0.8306, 0, 0.5046], ["In", "2a", 0.3802, 0, 0.3034], ["In", "2a", 0.3853, 0, 0.6907], ["In", "2a", 0.7196, 0, 0.1957], ["Sn", "2a", 0.7203, 0, 0.8073]], "relaxed_in": "r²SCAN", "starting_structure": "a calculated one from the Open Quantum Materials Database"}, "ground_state": {"method": "r²SCAN", "program": "dft", "energy_above_hull_meV_per_atom": 3, "magnetic_order": "none"}, "notes_on_the_results": {"notes": ["By Löwdin's projections, Sn's valence shell holds 1.33 s and 2.63 p electrons, of which the p orbital along the axis of Vzz holds 0.85 electrons, and the two across it 0.89 each on average. These counts move charge from anions to cations, so they compare only between sites with like neighbours, and to about 0.03 electron. In our tests an imbalance of under 0.2 electron followed the gradient poorly. In a few test crystals an s electron was worth about +3.6 mm/s of shift, and a p electron −0.4."]}, "run_times": {"this_property": ["r²SCAN single point with electric field gradients, 2 runs (8 atoms): 26 s (864 k-points) and 68 s (1,944 k-points) on 16 vCPUs (AMD EPYC).", "r²SCAN single point (8 atoms, 480 k-points): 28 s on 16 vCPUs (AMD EPYC).", "Together these used 33 vCPU-minutes."]}}